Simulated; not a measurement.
{"formula": "MgFe3(PO4)3", "space_group": "P1", "property": "electric field gradients and quadrupole couplings", "method": {"name": "r²SCAN+U (U = 2.5 eV on Fe)", "program": "dft", "known_error": "In our tests on 74 crystals, none a known magnet or with a U, 83 quadrupole couplings lay typically 10% from the measured ones, but small ones can be far off, and in four salts with nearly degenerate d orbitals Fe's Mössbauer splittings were mostly 1.6 to 3 times too large."}, "notes": ["The gradients are for atoms at rest. Vzz is the tensor's principal value of largest size. A coupling is the size of eQVzz/h, for the isotope's tabulated quadrupole moment Q (Stone, IAEA, INDC(NDS)-0833, 2021). A site's number counts its element's sites in the structure's order.", "The gradients are those of the magnetic state, whose order, uneven filling of the orbitals or slight distortion can give a site a gradient or an asymmetry that the structure's symmetry forbids. Where it makes a site's atoms differ, the largest is given. An NQR line leaves out the hyperfine field of that order, which would split it.", "The remaining notes are on the crystal's structure and ground state.", "In our tests on oxides, the gap in r²SCAN with a U missed measured ones by 0.5 eV on average, and was about as often too wide as too narrow.", "r²SCAN+U can choose the wrong magnetic order, or give one to a crystal that really has none."], "caution": "Some of these results are doubtful; see the notes after them.", "values": {"sites": {"Mg": {"Vzz_1e21_V_per_m2": -2.09, "asymmetry": 0.71, "Vzz_axis": "towards a neighbouring O", "isotope": "25Mg", "quadrupole_coupling_size_MHz": 10.0, "highest_NQR_line_MHz": 2.78}, "Fe1": {"Vzz_1e21_V_per_m2": -5.82, "asymmetry": 0.65}, "Fe2": {"Vzz_1e21_V_per_m2": 10.8, "asymmetry": 0.88}, "Fe3": {"Vzz_1e21_V_per_m2": 14.0, "asymmetry": 0.34}, "P1": {"Vzz_1e21_V_per_m2": 2.2, "asymmetry": 0.9}, "P2": {"Vzz_1e21_V_per_m2": -3.05, "asymmetry": 0.73}, "P3": {"Vzz_1e21_V_per_m2": -1.71, "asymmetry": 0.1}, "O1": {"Vzz_1e21_V_per_m2": 8.3, "asymmetry": 0.38, "isotope": "17O", "quadrupole_coupling_size_MHz": 5.14, "highest_NQR_line_MHz": 1.5}, "O2": {"Vzz_1e21_V_per_m2": 8.78, "asymmetry": 0.64, "isotope": "17O", "quadrupole_coupling_size_MHz": 5.43, "highest_NQR_line_MHz": 1.53}, "O3": {"Vzz_1e21_V_per_m2": 9.91, "asymmetry": 0.14, "isotope": "17O", "quadrupole_coupling_size_MHz": 6.13, "highest_NQR_line_MHz": 1.83}, "O4": {"Vzz_1e21_V_per_m2": 9.21, "asymmetry": 0.32, "isotope": "17O", "quadrupole_coupling_size_MHz": 5.7, "highest_NQR_line_MHz": 1.68}, "O5": {"Vzz_1e21_V_per_m2": 9.11, "asymmetry": 0.22, "isotope": "17O", "quadrupole_coupling_size_MHz": 5.64, "highest_NQR_line_MHz": 1.68}, "O6": {"Vzz_1e21_V_per_m2": 8.85, "asymmetry": 0.32, "isotope": "17O", "quadrupole_coupling_size_MHz": 5.48, "highest_NQR_line_MHz": 1.61}, "O7": {"Vzz_1e21_V_per_m2": 9.78, "asymmetry": 0.06, "isotope": "17O", "quadrupole_coupling_size_MHz": 6.06, "highest_NQR_line_MHz": 1.82}, "O8": {"Vzz_1e21_V_per_m2": 9.37, "asymmetry": 0.19, "isotope": "17O", "quadrupole_coupling_size_MHz": 5.8, "highest_NQR_line_MHz": 1.73}, "O9": {"Vzz_1e21_V_per_m2": 8.71, "asymmetry": 0.5, "isotope": "17O", "quadrupole_coupling_size_MHz": 5.39, "highest_NQR_line_MHz": 1.55}, "O10": {"Vzz_1e21_V_per_m2": 9.74, "asymmetry": 0.41, "isotope": "17O", "quadrupole_coupling_size_MHz": 6.03, "highest_NQR_line_MHz": 1.75}, "O11": {"Vzz_1e21_V_per_m2": 10.1, "asymmetry": 0.11, "isotope": "17O", "quadrupole_coupling_size_MHz": 6.26, "highest_NQR_line_MHz": 1.87}, "O12": {"Vzz_1e21_V_per_m2": 8.51, "asymmetry": 0.37, "isotope": "17O", "quadrupole_coupling_size_MHz": 5.27, "highest_NQR_line_MHz": 1.54}}}, "structure": {"cell": {"a": 5.348, "b": 5.312, "c": 10.652, "alpha": 88.58, "beta": 86.56, "gamma": 59.49}, "sites": [["Mg", "1a", -0.028, -0.0059, 0.0699], ["Fe", "1a", -0.0058, 0.5391, 0.3363], ["Fe", "1a", 0.5027, -0.0348, 0.6663], ["Fe", "1a", 0.5063, 0.5059, -0.0793], ["P", "1a", 0.4729, 0.0077, 0.1519], ["P", "1a", 0.4637, 0.5193, 0.5031], ["P", "1a", 1.0212, 0.4855, 0.8663], ["O", "1a", 0.0634, 0.7188, 0.9301], ["O", "1a", 0.3179, 0.2852, 0.8009], ["O", "1a", 0.2123, 0.1818, 0.2456], ["O", "1a", 0.2603, 0.6302, 0.3906], ["O", "1a", 0.3994, 0.8049, 0.085], ["O", "1a", 0.3275, 0.738, 0.6108], ["O", "1a", 0.5293, 0.2124, 0.5349], ["O", "1a", 0.5331, 0.2051, 0.0648], ["O", "1a", 0.7537, 0.6272, 0.7859], ["O", "1a", 0.7748, 0.8312, 0.2137], ["O", "1a", 0.7505, 0.5095, 0.4561], ["O", "1a", 0.9362, 0.3226, 0.9661]], "relaxed_in": "r²SCAN+U (U = 2.5 eV on Fe)", "starting_structure": "a calculated one from the Materials Project"}, "ground_state": {"method": "r²SCAN+U", "program": "dft", "energy_above_hull_meV_per_atom": 89, "magnetic_order": "antiferromagnetic"}, "notes_on_the_results": {"notes": ["Where the asymmetry is near 1, Vzz's sign and axis say little.", "The remaining notes are on the crystal's structure and ground state.", "The crystal's relaxation moved far from the starting structure.", "The electrons with a U may settle in several states, and this is the lowest that a search found in this cell."]}, "run_times": {"this_property": ["r²SCAN+U single point with electric field gradients (38 atoms, 84 k-points, spin-polarised): 4.6 min on 16 vCPUs (AMD EPYC)."]}}